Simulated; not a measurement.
{"step": "Si3H8* → SiH3SiH2SiH2* + H*", "covered_by": "iPr-amd*, 2 in the cell, or 1.3 a nm²", "abbreviations": {"iPr-amd": "N,N'-diisopropylacetamidinate, C8H17N2"}, "face": "CoSi(100)", "about": "Part of a network of reactions for the thermal atomic layer deposition of CoSi on itself. The slab was cut from the crystal at rev-vdW-DF2's lattice (a = 4.419 Å), and is 7.5 Å thick, with its lowest 50% of atoms held and Co and Si outermost. In rev-vdW-DF2 it had the lowest surface energy, by only 1 to 3%, of 29 endings of 6 low-index faces that aren't polar, each in its smallest cell, at chemical potentials midway between those of the film's equilibria with its two neighbouring solids. In rev-vdW-DF2's tests of this slab with Cl, CO and an adatom, a finer k-mesh than the energies' moved an energy of adsorption by up to 0.008 eV (0.5%), a wider cell (where the site was the same) by 0.005 eV (0.3%), and more held layers by 0.01 eV (0.7%), where the percentages are of those energies' mean size. The clean slab has no moment in rev-vdW-DF2, but r²SCAN+rVV10 has a magnetic state that is 20 meV an atom lower, which isn't used.", "method": "Plane-wave PAW DFT in our DFT code. rev-vdW-DF2 made the structures and vibrations, from starts that learned potentials proposed, and r²SCAN+rVV10, optB88-vdW and RPBE are single points on those structures. optB88-vdW is close kin to rev-vdW-DF2, so their agreement shows little. RPBE has no dispersion, so it binds large fragments too weakly, to the slab and to each other. A star marks what is adsorbed. Energies are electronic, with no zero-point energy unless they say so. PET-MAD ran with D3 dispersion. The slab is Co64Si64, with its lowest 64 atoms held, in a cell of 1.56 nm² by 25 Å, with a dipole correction. Its k-mesh is 2×2 shifted for structures and 2×2 shifted for energies, which are extrapolated from a Gaussian smearing of 0.2 eV. Each energy had a search for lower electronic states. rev-vdW-DF2's also tested for a magnet, and the other methods have spin only where it found one. In a bond or a structure the slab's atoms are marked (s) and the layer's (l), and z is from the slab's highest atom under the layer alone. Atoms count as bonded within 1.22 times the sum of their covalent radii plus 0.1 Å, and hollows of different stacking aren't told apart. Wavenumbers are with the slab held still, so by the reduced mass the stretch of a bond to one of its atoms is too low, by up to about half where that atom is much the lighter. The layer is held still too, so the stretch of a heavy atom's bond to one of its light atoms can be several times too low. The layer's copies are spectators, and whatever the equation names is added to them. Every structure has that same count, which stay whole on the slab but are arranged anew, and its energy is taken against the layer alone, as its own search arranged it, which needn't be the lowest way. What is added can squeeze the spectators into the rest of a small cell, which can cost more than on a wide face at this coverage. Only a metal atom that is added, bare or in a complex, may bond to spectators, and not if one of its ligands is their like. Any other bond to one counts as another species, and so as another step. Whether such a layer would form, or last at a process's temperature, isn't tested here. Each reactant and product is at its lowest found, in a cell of its own with the whole layer. But Si3H8* was sought by landing the free molecule, so a lower form may lie behind a barrier. A path may pass through such a form, and the values still count from the given one.", "the_layer_alone_in_rev-vdW-DF2": {"copies_by_their_bonds": {"N to 1 Co; N to 1 Si": 2}}, "search": "The learned potential PET-MAD began 18 scans and 40 guesses with the bonds half made, tried tops in 64 further arrangements of the spectators, and refined the lowest. DFT tried 2 of its lowest paths, and a lower one may exist. Moves between sites, of the spectators too, are taken to be faster than the step.", "known_errors": ["Against 15 barriers of small molecules on Ru, Rh, Ir and NiAl, derived from measurements (three are those of functionals that match molecular beams, one of them RPBE), the mean absolute error was 0.41 eV (46% of the mean size) in rev-vdW-DF2, 0.50 (55%) in r²SCAN+rVV10, 0.35 (39%) in optB88-vdW and 0.16 (18%) in RPBE. On average rev-vdW-DF2 put the 7 from the gas 0.56 eV (77%) too low, the 5 splittings on the surface 0.29 eV (31%) too low and the 3 recombinations 0.28 eV (22%) too high. In rev-vdW-DF2, 29 differences between them of over 0.2 eV (0.87 on average) were 58% off, and 86% had the right sign. So rev-vdW-DF2 missed our pass mark (0.2 eV and 25%, with differences under 50% off and 85% right in sign). RPBE met it. Trends between faces are barely tested. No measured case had a halogen, a precursor or a large ligand, or was on Mo or a silicide.", "That check is of clean faces. Among spectators only two values were checked, water's binding among O on Ru and CO's barrier to burning among O on Rh (with 0.44 of a layer, against the measured 0.5), and the mean absolute error was 0.18 eV (20% of the mean size) in rev-vdW-DF2, 0.33 (37%) in r²SCAN+rVV10, 0.18 (21%) in optB88-vdW and 0.27 (30%) in RPBE. These are too few for a pass.", "A lower arrangement may exist. A fragment that is no step's reactant has seldom had such a start.", "Of 161 random states and tops on covered faces, a search twice as long from another seed found one lower by over 0.1 eV for 29 (18%), by 1.12 eV at most, and only a higher one for 25. It found one for 1 of the 2 that had none.", "In 14 random cases with no spin in the narrower cells, VASP's r²SCAN+rVV10 gave the saddles' heights over their two ends within 0.008 eV of this program's on average (1.0% of their mean size), and 0.04 eV at worst."], "outcome": "On the lowest proposed path DFT found no saddle, and its start relaxed straight to the products. The top is no stationary point: DFT relaxed it with its reacting coordinates held where PET-MAD's path was highest, and with springs on any other bond within the adsorbate that was about to part.", "top_above_the_reactants_eV": {"covered": {"r²SCAN+rVV10": 0.36}, "clean": {"rev-vdW-DF2": 0.22, "r²SCAN+rVV10": 0.34, "optB88-vdW": 0.22, "RPBE": 0.21}}, "top_above_the_free_molecule_eV": {"covered": {"r²SCAN+rVV10": -3.37, "optB88-vdW": -2.71, "RPBE": -0.89, "signs": "agree"}, "clean": {"rev-vdW-DF2": -3.25, "r²SCAN+rVV10": -3.67, "optB88-vdW": -2.94, "RPBE": -1.89}}, "top_above_the_products_eV": {"covered": {"r²SCAN+rVV10": 0.26, "optB88-vdW": 0.14, "RPBE": 0.18}}, "reaction_energy_eV": {"covered": {"rev-vdW-DF2": 0.04, "r²SCAN+rVV10": 0.1, "optB88-vdW": 0.09, "RPBE": 0.01, "range": "0.09 eV, of values near zero (0.06 eV without RPBE)", "signs": "too near zero to tell"}}, "entrance": "PET-MAD pressed the molecule through the layer onto the slab and lifted it off in several ways, and DFT relaxed only the highest point of the lowest one or two, with the height of its centre held and springs that keep its bonds from stretching far, which can raise it. A point whose layer then moved by over 0.8 Å is passed over, so the easiest way in may be lower. It lay 6.4 Å from the slab, and at -0.25 eV against the free molecule in rev-vdW-DF2. So no clear barrier over the gas was seen, but the potential may hide one further in. The layer moved by up to 0.4 Å in that relaxation, so a point further in may lie higher.", "rates": {"about": "By transition-state theory, at kT/h over the highest in free energy of the top and the two sides, with no tunnelling, diffusion or count of equivalent paths. Where two fragments meet, a constant is per site, and is to be multiplied by both coverages. The adsorbate's atoms vibrate harmonically on a rigid slab, with imaginary modes and those under 50 cm⁻¹ raised to that, which understates the entropy of what is loosely bound. They leave out the layer's own vibrations and the entropy of its arrangements.", "°C": [200, 300, 400], "forward": {"rev-vdW-DF2_zero_point_change_to_the_top_eV": -0.05, "rev-vdW-DF2_prefactor_over_the_top_at_300_°C_per_s": "7.5e+12", "log10_rate_constant_per_s": {"rev-vdW-DF2": [10.9, 11.3, 11.5], "r²SCAN+rVV10": [9.5, 10.1, 10.6], "optB88-vdW": [10.9, 11.3, 11.5], "RPBE": [11.3, 11.6, 11.8], "range": [1.8, 1.5, 1.2], "range_without_RPBE": [1.4, 1.2, 0.9]}}, "backward": {"rev-vdW-DF2_zero_point_change_to_the_top_eV": 0.0, "rev-vdW-DF2_prefactor_over_the_top_at_300_°C_per_s": "1.1e+13", "log10_rate_constant_per_s": {"rev-vdW-DF2": [11.0, 11.4, 11.7], "r²SCAN+rVV10": [10.2, 10.8, 11.1], "optB88-vdW": [11.6, 11.9, 12.1], "RPBE": [11.1, 11.5, 11.7], "range": [1.4, 1.1, 1.0], "range_without_RPBE": [1.4, 1.1, 1.0]}}, "from_the_gas": {"about": "Of an ideal gas that is trapped at every collision, and then either leaves or takes this step, on 15 sites a nm². It assumes a free way to where the path begins, which may be a ready hole in the layer, so the real chance may be orders of magnitude lower.", "collisions_per_site_and_s_at_10_Pa": [8400.0, 7600.0, 7000.0], "log10_chance_per_collision_if_the_way_in_is_free": {"rev-vdW-DF2": [0.0, 0.0, 0.0], "r²SCAN+rVV10": [0.0, 0.0, 0.0], "optB88-vdW": [0.0, 0.0, 0.0], "RPBE": [0.0, 0.0, -0.2], "range": [0.0, 0.0, 0.2], "range_without_RPBE": [0.0, 0.0, 0.0]}}}, "in_rev-vdW-DF2": {"apart": {"Si3H8*": "Si to 1 Co; H to 1 Co (×3); Si to 1 Co and 1 Si (×2)", "H*": "H to 1 Co and 1 Si", "SiH3SiH2SiH2*": "Si to 1 Co and 1 Si (×2); H to 1 Co (×3); Si to 1 Co"}, "along_the_path": {"top": {"eV_against_the_top_on_the_structures_mesh": 0.0, "parting_Si1–H2_Å": 2.18, "bonded": "Si to 1 Co and 1 Si; H to 1 Co (×3); Si to 1 Co (×2)"}, "after": {"eV_against_the_top_on_the_structures_mesh": -0.02, "parting_Si1–H2_Å": 2.41, "bonded": "Si to 1 Co and 1 Si; H to 1 Co and 1 Si; Si to 1 Co (×2); H to 1 Co (×2)"}}, "at_the_top": {"bonds_to_the_slab_Å": {"Si1–Co(s)": [2.28], "Si1–Si(s)": [2.88], "H2–Co(s)": [1.53], "Si5–Co(s)": [2.35], "H6–Co(s)": [1.53], "Si8–Co(s)": [2.31], "H10–Co(s)": [1.54]}, "own_bonds_Å": {"Si1–H3": 1.52, "Si1–H4": 1.52, "Si1–Si5": 2.43, "Si5–H6": 1.77, "Si5–H7": 1.52, "Si5–Si8": 2.42, "Si8–H9": 1.51, "Si8–H10": 1.77, "Si8–H11": 1.52}, "bader_charge_e": -0.27, "bader_charges_e": {"Si1": 1.46, "Si5": 0.9, "Si8": 1.58}, "work_function_eV": {"the_layer_alone": 3.44, "with_it": 3.76}, "wavenumbers_cm-1": "66i 114 127 162 175 208 241 276 328 368 377 408 421 439 467 586 619 655 675 683 715 885 909 941 967 1761 1819 1826 1966 1985 1998 2007 2056", "to_the_nearest_spectators_Å": ["H9–H(l) 2.01", "Si5–H(l) 3.10"], "structure_Å": "Si1 0.00 0.00 1.87; H2 0.45 -2.01 1.16; H3 -0.55 -0.80 3.04; H4 1.34 0.50 2.38; Si5 -1.49 1.93 1.85; H6 -3.19 2.09 1.39; H7 -2.11 1.85 3.24; Si8 -0.59 4.17 1.96; H9 0.24 4.15 3.22; H10 0.47 5.46 1.38; H11 -1.81 4.95 2.39; Si(s) -1.98 -0.27 -0.20; Co(s) 0.18 -1.16 -0.08; Co(s) -2.84 1.85 -0.07; Co(s) 0.21 4.97 -0.05; H(l) 2.23 4.09 2.93; H(l) -3.90 0.36 3.00"}}, "notes": ["Some of the clean face's values are from a cell of another width.", "The clean face's top is no saddle."], "doubts": ["Some of these results are doubtful; see the notes after them."], "notes_on_the_results": {"doubts": ["In rev-vdW-DF2 1 of 4 starts of Si3H8* didn't stay as they were. The lowest of those became SiH3SiH2SiH2* + H*, 0.19 eV above the given state, which may be short-lived.", "On PET-MAD 23 of 56 starts of Si3H8* broke up, so it may split where it reaches the slab, as most of those starts put it in a ready hole in the layer. Its state is only the lowest that stayed whole.", "In rev-vdW-DF2 2 of 4 starts of Si3H8* on the clean face didn't stay as they were. The lowest of those became SiH3SiH2SiH2* + H*, 0.19 eV above the given state, which may be short-lived.", "On PET-MAD 58 of 112 starts of Si3H8* on the clean face broke up, so it may split as it lands. Its state is only the lowest that stayed whole.", "In rev-vdW-DF2 1 of 3 starts of SiH3SiH2SiH2* on the clean face didn't stay as they were. The lowest of those became SiH3SiHSiH2* + H*, 0.14 eV above the given state, which may be short-lived.", "Another path has a saddle in rev-vdW-DF2, at +0.28 eV from this top."]}, "run_times": ["a search for a fragment's layers with the learned potential PET-MAD (236 atoms): 4,004 s on 16 vCPUs (AMD EPYC).", "anneals by molecular dynamics, and relaxations with a learned potential, and not DFT (182 atoms): 47 s on one shared H100.", "relaxations with a learned potential, and not DFT (182 atoms): 3 s on one shared H100.", "rev-vdW-DF2 relaxation of a slab in our DFT code, 4 runs (182 atoms): 355 to 525 s each on 16 vCPUs (AMD EPYC).", "rev-vdW-DF2 single point on a slab in our DFT code, with a search for lower electronic states, 3 runs (182 to 193 atoms): 168 to 2,706 s each on 16 vCPUs (AMD EPYC, Intel Xeon).", "a search for a fragment's poses with the learned potential PET-MAD (139 atoms): 1,536 s on 16 vCPUs (AMD EPYC).", "a search for a step's saddles with the learned potential PET-MAD, 2 runs (139 to 193 atoms): 1,821 to 3,837 s each on 16 vCPUs (AMD EPYC).", "a search for a fragment's poses among spectators with the learned potential PET-MAD (193 atoms): 3,159 s on 16 vCPUs (Intel Xeon).", "rev-vdW-DF2 search for a saddle and its ends in our DFT code, with the learned potential PET-MAD choosing the steps (193 atoms): 4,326 s on 16 vCPUs (Intel Xeon).", "r²SCAN+rVV10 single point on a slab in our DFT code, with a search for lower electronic states, 2 runs (182 to 193 atoms): 270 to 472 s each on 16 vCPUs (AMD EPYC).", "optB88-vdW single point on a slab in our DFT code, with a search for lower electronic states, 2 runs (182 to 193 atoms): 71 to 95 s each on 16 vCPUs (AMD EPYC, Intel Xeon).", "RPBE single point on a slab in our DFT code, with a search for lower electronic states, 2 runs (182 to 193 atoms): 41 to 44 s each on 16 vCPUs (AMD EPYC).", "rev-vdW-DF2 force constants of an adsorbate by finite differences in our DFT code, 2 runs (193 atoms): 787 to 1,970 s each on 16 vCPUs (AMD EPYC, Intel Xeon)."]}